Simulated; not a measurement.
{"formula": "Mn3Al2Si3O12", "space_group": "Ia-3d", "property": "relaxed structure and ground state", "method": {"name": "LAK", "program": "VASP 6.6.1", "in_general": "The crystal is relaxed with density functional theory in VASP, a plane-wave PAW code, using LAK, a meta-GGA functional, with spin. DFT starts from a learned potential's guess (PET-MAD or PET-OMat) where that lies near the starting structure, and from the starting structure too where the guess goes far. A few collinear magnetic orders are tried wherever a moment survives, and the relaxation keeps the starting symmetry unless such an order lowers it. All this is at 0 K, for perfectly ordered crystals, without zero-point energy, spin–orbit coupling, a Hubbard U or long-range dispersion forces. VASP gives the energies, forces and stresses, and our own optimiser moves the atoms and the cell, with the stress corrected for the finite cutoff."}, "structure": {"cell": {"a": 11.663}, "sites": [["Mn", "24c", 0.125, 0, 0.25], ["Al", "16a", 0, 0, 0], ["Si", "24d", 0.375, 0, 0.25], ["O", "96h", 0.0352, 0.0467, 0.6524]], "relaxed_in": "LAK", "starting_structure": "a measured one from the Crystallography Open Database", "before_relaxation": {"space_group": "Ia-3d", "cell": {"a": 11.615}, "sites": [["Mn", "24c", 0.125, 0, 0.25], ["Al", "16a", 0, 0, 0], ["Si", "24d", 0.375, 0, 0.25], ["O", "96h", 0.0348, 0.0479, 0.6523]]}}, "values": {"volume_Å3_per_atom": 9.92, "density_g_per_cm3": 4.14, "formation_energy_eV_per_atom": -2.823, "band_gap_eV": 3.92, "least_direct_gap_eV": 3.95, "magnetic_order": "antiferromagnetic", "net_spin_moment_μB_per_formula_unit": 0.0, "largest_atomic_spin_moment_μB": 4.35}, "measured": ["Measured at 298 K: a = 11.615 Å (Rodehorst et al., American Mineralogist 87, 542, 2002; COD 9002692). The relaxed volume is 1.2% larger. In the measured cell, the relaxed fractional coordinates put every atom within 0.02 Å of its measured place."], "notes_on_the_results": {"notes": ["Relaxed Mn₃Al₂Si₃O₁₂: space group Ia-3d, 80 atoms in the primitive cell, 9.92 Å³ per atom, 4.14 g/cm³", "Neighbours: Mn has 8 O (4 at 2.25 and 4 at 2.43 Å). Al has 6 O at 1.90 Å [AlO₆ octahedron]. Si has 4 O at 1.64 Å [SiO₄ tetrahedron, angles 101 to 114°]. O has 1 Si at 1.64 Å, 1 Al at 1.90 Å (Si–O–Al 134°) and 2 Mn at 2.25 and 2.43 Å. The shortest Mn–Si distance is 2.92 Å, Mn–Al 3.26 Å, Al–Si 3.26 Å, Mn–Mn 3.57 Å and Si–Si 3.57 Å.", "Formation energy: −2.823 eV per atom, from antiferromagnetic δ-Mn (space group Im-3m, not its usual form), fcc Al (space group Fm-3m), Si (space group Fd-3m) and O₂ molecules.", "Magnetism: antiferromagnetic, with no net moment. Spins are opposed in 2/3 of the Mn–Mn pairs at 3.57 Å. The moments within atomic spheres, whose radii are about 0.4 of each atom's shortest bond and so grow with it, are Mn ±4.35; O ±0.05 and 0.00 μB. A doubled cell would be over our limit of 80 atoms, so spins that are one cell apart were parallel in every start.", "This is the lowest state found from five collinear starts. On the structure relaxed from parallel spins, rougher runs with fewer k-points give the states these energies in meV per Mn, by the share of Mn–Mn pairs that are opposed: this order (2/3 at 3.57 Å, 1/3 at 5.46 Å and all at 5.83 Å), −2.9; half at 3.57 Å, half at 5.46 Å and none at 5.83 Å, −2.7; none at 3.57 Å, all at 5.46 Å and all at 5.83 Å, −1.4; half at 3.57 Å, half at 5.46 Å and all at 5.83 Å, −0.9; parallel, 0. With the full k-points, and relaxed only where that promised a gain, this state lies 3.0 meV per Mn below parallel spins. Relaxing this order promised next to no gain, so its structure is the one to which the parallel start relaxed.", "Band gap (LAK): 3.92 eV, indirect, from N to Γ. The least direct gap is 3.95 eV, at Γ."]}, "run_times": {"this_calculation": ["The learned potential PET-OMat, first guess at the structure, which DFT may not use (80 atoms): 19 s on 4 vCPUs (Intel Xeon).", "VASP, LAK single point, 3 runs (80 atoms, 2×2×2 k-mesh, spin-polarised, light settings): 47 to 63 min each on 4 vCPUs (AMD EPYC), summing to 2.6 h.", "VASP, LAK single point, 5 runs (80 atoms, spin-polarised): from 12 min (2×2×2 k-mesh, light settings) to 39 min (3×3×3 k-mesh) on 16 vCPUs, summing to 2.1 h.", "The learned potential PET-OMat, finite-difference Hessian to precondition DFT's relaxation (80 atoms): 14 s on 4 vCPUs (AMD EPYC).", "VASP, LAK relaxation (80 atoms, 2×2×2 k-mesh, spin-polarised, 3 steps): 72 min on 16 vCPUs (AMD EPYC).", "VASP, LAK single point with band energies (80 atoms, 3×3×3 k-mesh, bands at 32 k-points, spin-polarised): 1.7 h on 32 vCPUs (AMD EPYC).", "Together these used 117 vCPU-hours."]}}